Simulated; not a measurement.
{"formula": "Ca4Au2Ge", "space_group": "R-3m", "property": "optical response and colour of a metal", "method": {"name": "r²SCAN", "program": "dft", "known_error": "In our tests on 21 metals, its reflectance near 633 nm missed the measured one by 4 percentage points in the median, but by 19 to 28 in copper, TiN and AuAl₂, and in an earlier test by 38 in VN."}, "notes": ["The spectrum is that of independent particles, without local fields or spin–orbit coupling. The free electrons' damping isn't calculated, but taken as 0.1 eV. The transitions between bands are smeared by 0.1 eV, and their lifetimes, which would smooth peaks and dips, are left out.", "A reflectance is a flat surface's at normal incidence, and the colour is that of its mirror reflection in daylight. They and ε are means over polarisations. The film is free-standing and has that mean ε, and the sunlight is AM1.5G. The sphere is far smaller than the wavelength, and a value for a range is a mean over photon energy.", "r²SCAN puts the filled d bands of Au too high, so any transitions from them begin too low, in a true metal by some tenths of an eV.", "The lowest plasmon is taken as the first energy at which ε₁ rises through zero with an ε₂ under 2, or under 5 if that zero is sharp. The strongest peak of energy loss can lie far higher. Over 8 eV ε₁ often grazes zero, so the plasmon can be many eV wide, and another zero could have counted. Its energy hasn't been tested against measurement."], "values": {"unscreened_plasma_energy_of_free_electrons_eV": 3.17, "least_unscreened_plasma_energy_over_polarisations_eV": 3.12, "polarisation_of_plasmon_and_onset": "none, as they are those of the mean ε", "lowest_plasmon_eV": 11.26, "interband_onset_eV": null, "reflectance_percent": {"450 nm": 58, "550 nm": 67, "633 nm": 61, "650 nm": 61}, "permittivity_at_633_nm": {"ε1": -7.4, "ε2": 20}, "interband_ε2": {"0.5 eV": 38, "0.75 eV": 36, "1 eV": 26, "1.25 eV": 26, "1.5 eV": 23, "2 eV": 19, "3 eV": 4.8, "5 eV": 3.9}, "plasmonic_quality_−ε1/ε2_at_633_nm": 0.38, "colour_CIELAB": {"L*": 85, "a*": -6, "b*": 7, "C*": 9}, "sunlight_absorbed_by_an_opaque_piece_percent": 40, "daylight_through_a_10_nm_film_percent": 31, "width_of_hyperbolic_range_eV": 0.0, "absorption_of_a_small_sphere_in_water_um2_per_um3": {"400 to 700 nm": 33, "700 to 1350 nm": 5.9}, "mean_interband_ε2_from_800_to_2500_nm": 30}, "structure": {"cell": {"a": 5.062, "c": 25.195}, "sites": [["Ca", "6c", 0, 0, 0.1243], ["Ca", "6c", 0, 0, 0.3744], ["Au", "6c", 0, 0, 0.2463], ["Ge", "3a", 0, 0, 0]], "relaxed_in": "r²SCAN", "starting_structure": "a calculated one from the Alexandria database"}, "ground_state": {"method": "r²SCAN", "program": "dft", "energy_above_hull_meV_per_atom": 84, "magnetic_order": "none"}, "notes_on_the_results": {"notes": ["The free electrons' plasma energy is 3.17 eV (3.1 across c and 3.3 along c). The mean ε₁ first rises through zero at 1.07 eV, but with an ε₂ of 26 that is too damped to count as a plasmon. The lowest zero that is sharp, or has little loss, is the plasmon at 11.26 eV.", "Up to 8 eV, the mean ε₂ of the transitions between bands has a local peak of 7.7 at 5.4 eV. It is already over 1 at 0.3 eV, the lowest energy that is looked at, so no onset is given. A clear window, in which it stays under 1 just above the plasmon, is looked for only where the plasmon lies under 5 eV.", "At 633 nm, depending on the polarisation, it reflects 60% across c and 64% along c, a contrast of 4 points.", "Between 0.5 and 5 eV, a small sphere of it in water absorbs with its most prominent peak at 3.40 eV, where its cross-section for each volume is 88 μm² per μm³ and ε is −2.4 + 3.6i for the polarisation that absorbs most. The sphere's plasmon needs ε₁ near −3.5 and a small ε₂.", "From 0.97 eV to 1.29 eV, ε₁ is negative for one polarisation and positive for another, and that is the widest of several such stretches. But to count as hyperbolic it has to be larger in size than ε₂ in both, and no such range is 0.05 eV wide. Within that stretch it comes nearest at 1.14 eV, where ε is 3.2 + 26i across c and −3.4 + 27i along c."]}, "run_times": {"this_property": ["r²SCAN single point with independent-particle optics (7 atoms, 392 k-points, 119 bands, k·p interpolation between the k-points): 42 s on 4 vCPUs (AMD EPYC)."]}}